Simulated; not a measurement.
{"formula": "Y2V2O7", "space_group": "Fd-3m", "property": "orbital make-up of the electronic states", "method": {"name": "r²SCAN+U (U = 1 eV on V), with Löwdin's projections of the states", "program": "our DFT code", "known_error": "In our tests on eleven compounds of Cr to Ni, VASP's U, which acts on other orbitals than our DFT code's, gave the d states 1 to 9 points more of the valence edge, in one made the lowest empty state another band's, and moved the d states' centre up by up to 0.4 eV and the anion's p down by up to 0.6 in the five where those were compared, while another choice of orbitals often changes a share by 10 to 60% of itself."}, "notes": ["Our DFT code projects the states on free atoms' orbitals, made orthogonal by Löwdin's method, and our own script averages over energy, so counts and shares are approximate.", "A shell's centre is the mean energy of the middle 80% of its filled states, over all its element's atoms, and its marks are the means around their 10% and 90% points. Its count includes its share of the bonds, so a formally empty shell has one too.", "What a shell has below the lowest energy that is counted, as in the 2s bands of N, O and F, is left out, so its count can be short.", "Energies are from the valence-band top, and states are counted down to −12 eV. A shell may have gaps between its marks, so its centre is a mean and needn't be a level. Weight in a distant band can pull a mark far out, and the centre too.", "The U lowers the filled states of the shell that it acts on and raises the empty ones, so these figures depend on its size.", "The shares of the highest filled and the lowest empty state are means over any states that are degenerate with them. Those within 0.3 eV can differ, since a flatter band nearby can outweigh that state.", "The rest of the states lies in shells that aren't named, such as most elements' outer s, or in no orbital, as between the atoms. Most metals' empty p shells aren't projected on, so their neighbours' counts and shares take in part of that weight.", "The d shell of Y is wide enough to take in part of the neighbours' states, so its weight in the filled states can be too high.", "The remaining notes are on the crystal's structure and ground state.", "r²SCAN+U can choose the wrong magnetic order, or give one to a crystal that really has none.", "A U can give moments to a compound with one d electron that really has none, as it does the metal SrVO₃, and VO₂, whose ions really pair."], "caution": "The crystal's structure or ground state is in some doubt; see the notes after the results.", "structure": {"origin_choice": 2, "cell": {"a": 10.002}, "sites": [["Y", "16c", 0, 0, 0], ["V", "16d", 0.5, 0.5, 0.5], ["O", "8a", 0.125, 0.125, 0.125], ["O", "48f", 0.4201, 0.125, 0.125]], "relaxed_in": "r²SCAN+U (U = 1 eV on V)", "starting_structure": "a calculated one from the Materials Project"}, "values": {"filled_shells": {"Y 4d": {"electrons_per_atom": 1.1, "centre_eV": -4.2, "lower_mark_eV": -5.5, "upper_mark_eV": -2.3}, "V 3d": {"electrons_per_atom": 2.9, "centre_eV": -3.44, "lower_mark_eV": -5.6, "upper_mark_eV": -0.1}, "O 2p": {"electrons_per_atom": 4.9, "centre_eV": -3.55, "lower_mark_eV": -5.5, "upper_mark_eV": -1.8}}, "shares_within_0.3_eV_of_the_valence_band_top_percent": {"V 3d": 70, "O 2p": 26, "Y 4d": 1, "the rest": 3}, "shares_within_0.3_eV_of_the_conduction_band_bottom_percent": {"V 3d": 89, "O 2p": 8, "Y 4d": 1, "the rest": 2}, "shares_of_the_highest_filled_state_percent": {"V 3d": 65, "O 2p": 32, "Y 4d": 1, "the rest": 3}, "shares_of_the_lowest_empty_state_percent": {"V 3d": 96, "O 2p": 1, "the rest": 2}, "other_spins_edge_below_the_valence_band_top_eV": 1.31, "other_spins_edge_above_the_conduction_band_bottom_eV": 1.01, "top_and_bottom_have_opposite_spins": false}, "ground_state": {"method": "r²SCAN+U", "program": "our DFT code", "energy_above_hull_meV_per_atom": 40, "magnetic_order": "ferromagnetic"}, "notes_on_the_results": {"notes": ["The remaining notes are on the crystal's structure and ground state.", "Learned potentials relaxed some other structures of this formula and put them higher, and DFT didn't calculate them, so one may still be lower.", "The electrons with a U may settle in several states, and this is the lowest that a search found in this cell."]}, "run_times": {"this_property": ["Our DFT code, r²SCAN+U single point with density of states (22 atoms, 5×5×5 k-mesh, 10×10×10 k-mesh for the density of states, spin-polarised): 34 s on 16 vCPUs (AMD EPYC)."]}}